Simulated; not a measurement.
{"formula": "Mn2ZrAl", "space_group": "Fm-3m", "property": "relaxed structure and formation energy", "method": {"name": "r²SCAN", "program": "dft", "known_error": "On magnetic metals in our tests, it missed measured formation enthalpies by 0.08 eV per atom and volumes by 2% on average. Its competing phases and elements may have used any of our builds. Put on one zero, their energies agreed within 0.13 meV per atom in nine of ten, but about one magnetic run in fifty ended in another state."}, "notes": ["A learned potential took the relaxation's first steps, and DFT finished it. No distortion of lower symmetry was looked for, except any that an order of spins or orbitals brings, so the crystal may be unstable against one.", "The hull is built from a list of measured and predicted phases of these elements, in the same method. Most of those were relaxed by a learned potential and then loosely by DFT, which in a few left the potential's cell as it was.", "In our tests the cohesive energies of 22 transition metals missed by 0.4 eV per atom on average, and a compound carries its elements' errors in proportion.", "The states at the Fermi level are averaged over about 0.1 eV.", "Our list of phases has no other structure of this formula, so none was compared.", "r²SCAN can give a metal moments that are too large, or that the real one lacks, and can choose the wrong order.", "r²SCAN's large moments on Mn made several metals' volumes over 5% too large in our tests."], "structure": {"cell": {"a": 6.365}, "sites": [["Mn", "8c", 0.25, 0.25, 0.25], ["Zr", "4a", 0, 0, 0], ["Al", "4b", 0.5, 0.5, 0.5]], "relaxed_in": "r²SCAN", "before_relaxation": {"source": "a calculated one from the Open Quantum Materials Database", "space_group": "Fm-3m", "cell": {"a": 6.145}, "sites": [["Mn", "8c", 0.25, 0.25, 0.25], ["Zr", "4a", 0, 0, 0], ["Al", "4b", 0.5, 0.5, 0.5]]}}, "values": {"formation_energy_eV_per_atom": -0.21, "energy_above_hull_meV_per_atom": 114, "cohesive_energy_eV_per_atom": 4.14, "band_gap_eV": 0.0, "states_at_fermi_level_per_eV_per_atom": 0.76, "unenhanced_sommerfeld_coefficient_mJ_per_K2_per_mol_of_atoms": 1.8, "density_g_per_cm3": 5.87, "volume_Å3_per_atom": 16.12, "magnetic_order": "ferrimagnetic", "kind_of_order_is_decided_in_this_method": true, "net_moment_μB_per_formula_unit": 5.67, "dimensions_of_bonding": 3, "is_polar": false, "nearest_neighbours_Å": {"Mn–Al": 2.76, "Mn–Zr": 2.76}, "neighbours": {"Mn": "4 Zr at 2.76 Å, 4 Al at 2.76 Å and 6 Mn at 3.18 Å", "Zr": "8 Mn at 2.76 Å and 6 Al at 3.18 Å", "Al": "8 Mn at 2.76 Å and 6 Zr at 3.18 Å"}, "lowest_mixture_of_other_formulas": [{"formula": "ZrMnAl", "space_group": "Cmcm", "share_of_atoms": 0.75, "formation_energy_eV_per_atom": -0.431, "structure_is_from": "our own calculations"}, {"formula": "Mn", "share_of_atoms": 0.25}], "energy_above_that_mixture_meV_per_atom": 114}, "notes_on_the_results": {"notes": ["The formation energy is relative to antiferromagnetic δ-Mn (lower in r²SCAN than its usual form), ω-Zr (lower in r²SCAN than its usual form) and fcc Al.", "The relaxed crystal is itself among the listed phases, one built by analogy with a form of Ni₂ZrAl."]}, "run_times": {"relaxation_and_ground_state": ["The learned potential PET-OMat, first guess at the structure, which DFT may not use (4 atoms): 10 s on 4 vCPUs (AMD EPYC).", "r²SCAN single point, 3 runs (4 atoms, spin-polarised): from 9 s (8×8×8 k-mesh, light settings) to 16 s (6×6×6 k-mesh) on 4 vCPUs (Intel Xeon), summing to 36 s.", "r²SCAN relaxation (4 atoms, 9×9×9 k-mesh, spin-polarised, 7 steps): 14 s on 4 vCPUs (Intel Xeon).", "r²SCAN relaxation, 4 runs (spin-polarised): from 6 s (8 atoms, 294 k-points, 5 steps) to 15 s (16 atoms, 144 k-points, 6 steps) on 16 vCPUs (AMD EPYC), summing to 39 s.", "r²SCAN single point, 7 runs (spin-polarised): from 7 s (4 atoms, 8×8×8 k-mesh, light settings) to 36 s (8 atoms, 720 k-points) on 4 vCPUs (Intel Xeon), summing to 2.2 min.", "r²SCAN single point, 2 runs (spin-polarised): 6 s (8 atoms, 864 k-points) and 9 s (16 atoms, 384 k-points) on 16 vCPUs (AMD EPYC).", "r²SCAN single point with band energies (4 atoms, 15×15×15 k-mesh, bands at 132 k-points, spin-polarised): 13 s on 4 vCPUs (Intel Xeon).", "Together these used 28 vCPU-minutes."]}}